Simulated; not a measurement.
{"formula": "YGaS3", "space_group": "Ama2", "property": "second-order optical susceptibility", "method": {"name": "r²SCAN perturbation theory to third order, for the electrons at low frequency with the ions held, on the structure from r²SCAN+rVV10", "program": "The DFT code, with our own scripts for the figures over directions", "known_error": "In our tests on 17 crystals with gaps over 1.5 eV in r²SCAN, a main entry was typically 15% from the one measured with infrared light and at worst 3 times it, in NaNO₂, and small entries were far rougher."}, "notes": ["The response has local fields but no excitons, and keeps r²SCAN's own gap, which is about 2.2 eV on its k-mesh, though a mesh can miss the band edges.", "d is half of χ⁽²⁾, in Voigt's notation with x, y and z along a, b and c. Symmetry, and Kleinman's at low frequency, gives the entries that aren't listed, and all change sign in the inverted crystal.", "A powder's d is Kurtz and Perry's root mean square over orientations, which ignores phase matching. The largest d is a size, without its sign.", "Miller's ratio is the powder's d over the cube of the mean linear susceptibility.", "The remaining notes are on the crystal's structure and ground state.", "The gap in r²SCAN+rVV10 is typically 20 to 30% too narrow, by our tests."], "caution": "The crystal's structure or ground state is in some doubt; see the notes after the results.", "values": {"powder_d_pm_per_V": 7.67, "largest_d_with_pump_and_harmonic_polarised_alike_pm_per_V": 11.3, "light_polarised_for_that_d": "along c", "d_pm_per_V": {"d33": -11.3, "d31": 10.9, "d32": 1.69}, "refractive_indices_for_light_polarised": {"along a": 2.338, "along b": 2.038, "along c": 2.332}, "miller_ratio_pm_per_V": 0.118}, "structure": {"cell": {"a": 3.861, "b": 20.722, "c": 6.328}, "sites": [["Y", "4b", 0.25, 0.1698, 0], ["Ga", "4b", 0.25, 0.3834, 0.0646], ["S", "4b", 0.25, 0.0713, 0.7063], ["S", "4b", 0.25, 0.2822, 0.2301], ["S", "4b", 0.25, 0.39, 0.7133]], "relaxed_in": "r²SCAN+rVV10", "starting_structure": "a calculated one from the Alexandria database"}, "ground_state": {"method": "r²SCAN+rVV10", "program": "dft", "energy_above_hull_meV_per_atom": 63, "magnetic_order": "none"}, "notes_on_the_results": {"notes": ["The remaining notes are on the crystal's structure and ground state.", "In a separate calculation of its elastic constants at 0 K, a strain lowered the structure's energy, so it came out mechanically unstable. These values are for it undistorted."]}, "run_times": {"this_property": ["r²SCAN DFPT Raman tensors and χ⁽²⁾ with their ground state (10 atoms, 36 k-points, 243-point k-mesh for the density and further k-points of its own for the field's response): 2.3 min on 16 vCPUs (Intel Xeon)."]}}